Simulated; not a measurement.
{"material": "amorphous SiO₂/largely crystalline HfO₂ with an oxide layer of Ti, at 3.6×10¹⁴ cations/cm²", "family": "thinner and thicker dipole layers between amorphous silica and largely crystalline hafnia", "design": {"dopant": "Ti", "codopant": null, "share": 50, "cations": 4}, "added_cations_1e14_per_cm2": {"Ti": 3.63}, "method": "Learned potentials made this structure. NEP89 quenched the two films, and PET-MAD relaxed them, and then, with every mass set to 25 u, melted the middle of the stack at 5000 K, held it at 3200 K for 4.5 ps, cooled it to 1400 K in 9 ps and then to 100 K, and relaxed it. r²SCAN at 500 eV (PAW, Γ point, dipole correction) then relaxed it for up to 12 steps, towards 0.12 eV/Å. Atoms tagged 0 stayed where the potentials put them, and those tagged 2 moved as one body. The undoped stacks' and crystalline oxides' values were calculated beforehand in the DFT code, with the same PAW files. A threshold shift is the vacuum step of a blank, which is the same stack with a layer of HfO₂, less this stack's. The blank's layer has as many cations as this one. What HSE06 adds to the blank is taken from a blank with eight. No cell was tested for whether bonds still join the silica to the hafnia.", "check_against_measurements": "At this dose the method failed its check. With La, Al and Y, mean shifts from the blank were 0.165 V off, where predicting no shift gives 0.166, though the three came out in the measured order. From the stack with no layer, which wasn't the check's zero, they were 0.05 V off. The measured values were interpolated or scaled from other doses, and the other elements and quantities are unchecked at this one. Measured with Ti alone, in other stacks: about +0.25 V for 1 nm of its oxide (Maeng et al., Applied Physics Letters 96, 082905, 2010).", "limits": "There is no silicon channel, gate metal or fixed charge, and the layer was put at the interface by hand. The potentials have no explicit long-range electrostatics. PET-MAD's energies favour large dipoles more than r²SCAN's do, so it probably exaggerates differences between layers. The slab's free faces can set its gap. The melt's height is fixed by an assumed volume for each oxide, which the added thickness mostly repeats.", "note": "This is one small glass. Its step scatters from glass to glass by 0.6 to 1.2 V, depending on the layer, so only the mean of many is a prediction. A state's shares are as the DFT code divides it among the atoms, and another division would give other shares.", "zero_of_the_shifts": "The blank only adds HfO₂ to HfO₂, which should shift nothing, yet its vacuum step lies 0.21 ± 0.05 V from that of the stack with no layer, for an unknown cause. So the zero of these shifts is unsure by about that much, and those from the blank were mostly more negative than the measured ones. This layer's mean shift is negative from the blank and positive from the stack with no layer, so the calculation doesn't show which way it moves a threshold.", "threshold_shift_of_all_cells_V": {"mean": -0.083, "standard_error": 0.065, "cells": 126, "mean_from_the_stack_with_no_layer": 0.122}, "r2SCAN": {"vacuum_step_hafnia_less_silica_eV": -0.892, "slab_gap_eV": 3.319, "highest_filled_state_shares": {"O": 0.93, "Si": 0.0, "Hf": 0.06, "Ti": 0.01}, "lowest_empty_state_shares": {"O": 0.21, "Si": 0.02, "Hf": 0.01, "Ti": 0.76}, "threshold_shift_V": -0.704, "largest_force_left_eV_per_angstrom": 0.103, "dopants": {"Ti": {"effective_coordination_number": 4.02, "oxygen_bond_angstrom": 1.844, "share_of_its_oxygens_on_Si": 0.59, "share_of_its_oxygens_on_Hf": 0.47}}, "Si_O_Si_bridges": 41, "oxygens_on_one_Si": 14, "O_O_bonds": 0}, "structure_from_the_learned_potentials": {"cell_angstrom": [10.5, 10.5, 28.0], "elements": "O O Si O O O O O O Si Si O Si Si Si O O O Si O O O Si O O O Si Si O O Si O O O Si O Si O O Si O O O O O Si O Si O Si Si O O Si Si Si O O O O O Si O O O O Si Si O O O O Hf O O Hf Hf O O Hf O O O Hf O O O O O O O O O Hf O O O Hf Hf O O Hf O Hf O O Hf O Hf O Hf O O O Hf O Hf Hf O O O O O Hf Hf O Hf Hf Hf Hf O O O O O O Hf O O O O Hf O O O Ti Ti O O Ti O O O O O Ti", "tags": "011110111000001011111011111000010110111000100010011000110110111011010101211221211111222112112222112221111222212121111222221121121111112211222222111111111111", "positions_angstrom": [[4.499, 5.243, 8.159], [1.783, 2.715, 10.067], [6.554, 3.216, 11.435], [6.855, 4.288, 12.611], [1.82, 9.756, 11.99], [5.368, 9.921, 7.988], [0.28, 4.161, 11.598], [8.861, 0.237, 10.122], [0.93, 0.743, 14.226], [0.792, 3.009, 8.809], [7.914, 2.068, 6.535], [8.447, 5.785, 8.668], [2.76, 0.124, 5.795], [0.438, 2.083, 6.024], [7.967, 6.566, 10.01], [2.792, 8.955, 5.381], [3.595, 7.896, 11.438], [7.013, 9.901, 11.775], [7.072, 10.243, 15.29], [9.017, 6.036, 11.143], [0.773, 8.522, 14.557], [0.823, 3.657, 5.64], [3.23, 9.438, 11.283], [5.918, 0.939, 9.977], [7.936, 2.555, 11.024], [10.407, 1.623, 11.626], [1.07, 2.777, 11.553], [3.788, 9.513, 8.182], [1.086, 4.467, 8.09], [6.609, 2.054, 5.53], [2.963, 7.455, 6.212], [4.403, 10.332, 11.979], [4.731, 3.863, 5.904], [6.337, 6.273, 10.063], [5.07, 5.252, 9.726], [4.02, 1.155, 5.376], [2.891, 6.458, 11.638], [3.51, 1.431, 14.628], [4.455, 3.697, 13.285], [8.201, 5.135, 7.211], [9.337, 1.757, 5.782], [6.716, 5.608, 6.642], [1.283, 6.505, 11.268], [8.079, 3.522, 7.239], [2.84, 0.066, 7.414], [6.01, 0.874, 8.404], [5.699, 3.802, 10.199], [5.057, 2.26, 6.062], [9.622, 5.495, 6.441], [9.225, 1.767, 10.503], [5.808, 0.404, 11.484], [3.342, 8.028, 7.689], [1.396, 0.926, 5.334], [5.08, 5.308, 6.63], [1.991, 1.963, 14.288], [10.457, 5.712, 11.847], [7.493, 1.018, 7.725], [2.064, 2.582, 12.779], [6.006, 3.546, 15.108], [1.676, 6.366, 6.229], [3.752, 5.51, 10.625], [5.732, 4.534, 13.778], [9.786, 2.79, 9.392], [4.261, 6.503, 5.831], [3.336, 9.755, 9.714], [10.321, 5.91, 13.431], [0.707, 5.04, 6.578], [8.432, 9.472, 11.069], [0.707, 1.94, 7.606], [3.08, 6.112, 13.186], [5.08, 1.998, 7.675], [9.5, 9.278, 12.268], [9.026, 4.706, 21.127], [5.446, 10.145, 19.064], [8.976, 5.066, 19.028], [3.774, 2.12, 22.232], [7.274, 2.121, 22.234], [3.657, 10.182, 16.977], [5.523, 6.069, 22.607], [2.156, 8.837, 16.393], [1.94, 5.122, 18.875], [7.221, 8.156, 17.241], [0.525, 7.681, 17.144], [9.334, 8.914, 17.074], [0.27, 8.843, 20.851], [9.027, 3.264, 22.656], [3.774, 8.842, 20.848], [2.328, 6.664, 15.685], [3.191, 7.854, 17.873], [3.778, 6.121, 20.648], [2.245, 2.212, 18.185], [5.023, 7.111, 16.241], [7.268, 8.841, 20.849], [9.018, 9.955, 21.134], [7.272, 6.122, 20.648], [9.019, 0.821, 22.606], [4.004, 4.532, 17.077], [0.075, 6.15, 18.542], [5.522, 9.959, 21.137], [7.278, 3.592, 20.84], [2.023, 3.262, 22.65], [0.438, 0.934, 18.474], [7.128, 5.481, 16.844], [5.944, 3.802, 17.259], [10.431, 2.67, 17.629], [0.274, 6.123, 20.647], [5.526, 4.709, 21.125], [5.523, 0.824, 22.613], [0.271, 7.366, 22.237], [6.389, 10.491, 16.784], [3.772, 7.367, 22.237], [0.565, 10.163, 16.938], [9.018, 8.51, 22.661], [5.698, 4.896, 19.006], [7.073, 1.019, 18.43], [2.015, 10.277, 19.115], [3.871, 5.998, 18.417], [0.272, 2.119, 22.23], [2.022, 6.067, 22.603], [3.776, 3.591, 20.838], [2.022, 0.82, 22.604], [0.27, 0.872, 20.647], [7.578, 2.614, 17.546], [5.167, 8.766, 17.5], [7.269, 7.366, 22.238], [8.645, 10.154, 15.603], [6.98, 7.052, 15.461], [2.022, 9.954, 21.132], [0.322, 6.529, 15.21], [3.696, 0.916, 18.555], [5.258, 2.158, 18.345], [8.993, 10.47, 18.684], [9.109, 7.602, 18.731], [5.486, 7.359, 18.902], [3.78, 0.872, 20.649], [2.022, 8.51, 22.659], [7.347, 6.486, 18.617], [0.284, 5.133, 16.732], [7.27, 0.872, 20.65], [0.274, 3.592, 20.836], [5.519, 8.513, 22.666], [2.026, 4.706, 21.125], [9.022, 6.069, 22.605], [5.525, 3.266, 22.652], [1.63, 3.063, 15.408], [1.362, 3.579, 17.141], [0.507, 9.755, 13.254], [3.453, 8.714, 14.742], [8.161, 8.188, 10.101], [3.802, 7.006, 14.687], [6.457, 0.943, 14.404], [6.555, 8.837, 14.685], [8.995, 7.301, 15.613], [5.796, 1.91, 12.182], [5.716, 6.102, 14.075], [5.07, 2.084, 14.084]]}, "structure_after_r2SCAN": {"cell_angstrom": [10.5, 10.5, 28.0], "elements": "O O Si O O O O O O Si Si O Si Si Si O O O Si O O O Si O O O Si Si O O Si O O O Si O Si O O Si O O O O O Si O Si O Si Si O O Si Si Si O O O O O Si O O O O Si Si O O O O Hf O O Hf Hf O O Hf O O O Hf O O O O O O O O O Hf O O O Hf Hf O O Hf O Hf O O Hf O Hf O Hf O O O Hf O Hf Hf O O O O O Hf Hf O Hf Hf Hf Hf O O O O O O Hf O O O O Hf O O O Ti Ti O O Ti O O O O O Ti", "tags": "011110111000001011111011111000010110111000100010011000110110111011010101211221211111222112112222112221111222212121111222221121121111112211222222111111111111", "positions_angstrom": [[4.499, 5.243, 8.159], [1.748, 2.757, 10.102], [6.529, 3.237, 11.484], [6.784, 4.303, 12.681], [1.796, 9.742, 12.009], [5.368, 9.921, 7.988], [0.166, 4.15, 11.664], [8.798, 0.262, 10.108], [0.841, 0.735, 14.262], [0.792, 3.009, 8.809], [7.914, 2.068, 6.535], [8.447, 5.785, 8.668], [2.76, 0.124, 5.795], [0.438, 2.083, 6.024], [7.935, 6.58, 9.997], [2.792, 8.955, 5.381], [3.528, 7.885, 11.373], [6.986, 9.927, 11.799], [6.802, 10.353, 15.383], [8.959, 6.057, 11.149], [0.484, 8.58, 14.616], [0.823, 3.657, 5.64], [3.195, 9.437, 11.272], [5.915, 0.934, 9.976], [7.923, 2.589, 11.071], [10.375, 1.608, 11.617], [1.001, 2.795, 11.575], [3.788, 9.513, 8.182], [1.086, 4.467, 8.09], [6.609, 2.054, 5.53], [2.963, 7.455, 6.212], [4.374, 10.32, 11.974], [4.731, 3.863, 5.904], [6.308, 6.287, 10.041], [5.049, 5.25, 9.734], [4.02, 1.155, 5.376], [2.829, 6.45, 11.612], [3.361, 1.547, 14.728], [4.361, 3.749, 13.202], [8.201, 5.135, 7.211], [9.337, 1.757, 5.782], [6.716, 5.608, 6.642], [1.22, 6.46, 11.245], [8.079, 3.522, 7.239], [2.84, 0.066, 7.414], [6.01, 0.874, 8.404], [5.7, 3.819, 10.225], [5.057, 2.26, 6.062], [9.622, 5.495, 6.441], [9.188, 1.783, 10.506], [5.774, 0.422, 11.492], [3.342, 8.028, 7.689], [1.396, 0.926, 5.334], [5.08, 5.308, 6.63], [1.833, 2.009, 14.336], [10.386, 5.717, 11.868], [7.493, 1.018, 7.725], [1.967, 2.601, 12.824], [5.746, 3.646, 15.151], [1.676, 6.366, 6.229], [3.726, 5.498, 10.629], [5.596, 4.604, 13.783], [9.774, 2.78, 9.382], [4.261, 6.503, 5.831], [3.314, 9.776, 9.704], [10.228, 5.972, 13.444], [0.707, 5.04, 6.578], [8.383, 9.494, 11.053], [0.707, 1.94, 7.606], [2.988, 6.157, 13.174], [5.08, 1.998, 7.675], [9.473, 9.282, 12.226], [8.658, 4.826, 21.216], [5.073, 10.251, 19.141], [8.629, 5.157, 19.102], [3.407, 2.239, 22.322], [6.907, 2.24, 22.324], [3.301, 10.269, 17.054], [5.156, 6.188, 22.697], [1.826, 8.925, 16.438], [1.593, 5.228, 18.979], [6.9, 8.252, 17.328], [0.22, 7.742, 17.207], [9.019, 8.986, 17.171], [-0.097, 8.962, 20.94], [8.659, 3.384, 22.746], [3.406, 8.962, 20.937], [2.032, 6.746, 15.679], [2.874, 7.916, 17.89], [3.41, 6.24, 20.738], [1.871, 2.322, 18.277], [4.73, 7.29, 16.207], [6.901, 8.96, 20.939], [8.651, 10.074, 21.223], [6.904, 6.242, 20.738], [8.652, 0.94, 22.696], [3.693, 4.682, 17.131], [-0.265, 6.218, 18.617], [5.154, 10.078, 21.226], [6.911, 3.711, 20.93], [1.656, 3.381, 22.74], [0.074, 1.014, 18.553], [6.763, 5.61, 16.926], [5.603, 3.915, 17.323], [10.057, 2.69, 17.577], [-0.093, 6.242, 20.737], [5.159, 4.828, 21.215], [5.155, 0.943, 22.703], [-0.097, 7.485, 22.326], [6.055, 10.592, 16.848], [3.405, 7.486, 22.326], [0.247, 10.235, 17.04], [8.65, 8.63, 22.751], [5.349, 4.979, 19.09], [6.707, 1.127, 18.507], [1.657, 10.378, 19.206], [3.513, 6.081, 18.517], [-0.095, 2.238, 22.32], [1.654, 6.186, 22.693], [3.409, 3.71, 20.928], [1.655, 0.939, 22.693], [-0.098, 0.991, 20.737], [7.234, 2.733, 17.676], [4.834, 8.864, 17.568], [6.901, 7.486, 22.327], [8.359, 10.256, 15.741], [6.695, 7.169, 15.513], [1.654, 10.073, 21.221], [0.024, 6.596, 15.266], [3.328, 1.009, 18.636], [4.883, 2.25, 18.357], [8.642, 10.569, 18.773], [8.785, 7.683, 18.812], [5.13, 7.445, 18.951], [3.412, 0.991, 20.739], [1.654, 8.629, 22.749], [7.003, 6.592, 18.699], [-0.024, 5.2, 16.795], [6.902, 0.992, 20.74], [-0.093, 3.711, 20.926], [5.152, 8.632, 22.755], [1.658, 4.825, 21.215], [8.655, 6.188, 22.695], [5.157, 3.386, 22.741], [1.363, 3.1, 15.426], [0.988, 3.605, 17.152], [0.447, 9.759, 13.249], [3.105, 8.822, 14.737], [8.108, 8.208, 10.087], [3.518, 7.122, 14.711], [6.297, 1.081, 14.469], [6.3, 8.962, 14.738], [8.703, 7.384, 15.663], [5.744, 1.927, 12.184], [5.574, 6.163, 14.09], [4.894, 2.166, 14.075]]}, "run_times": ["melt and quench of 2 cells with the learned potential PET-MAD, 64 runs (156 atoms): 2,020 to 5,730 s each on 4 vCPUs (AMD EPYC, Intel Xeon).", "r²SCAN relaxation, 128 runs (156 atoms): 102 to 724 s each on 16 vCPUs (AMD EPYC, Intel Xeon).", "HSE06 single point, 4 runs (156 atoms): 364 to 575 s each on 16 vCPUs (AMD EPYC)."]}